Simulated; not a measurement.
{"formula": "CsCo2Se3", "space_group": "Cmcm", "property": "band gap", "method": {"name": "HSE06, without phonons or spin–orbit coupling", "program": "dft", "known_error": "In our tests HSE06 left no gap in two magnets that are measured to have one of about 1 eV or more."}, "notes": ["The calculation keeps the crystal's symmetry, so it could miss a gap that needs orbitals or charges to order, or atoms to pair.", "The remaining notes are on the crystal's structure and ground state.", "r²SCAN+rVV10 can give a metal moments that are too large, or that the real one lacks, and can choose the wrong order."], "caution": "Some of these results are doubtful; see the notes after them.", "structure": {"cell": {"a": 9.906, "b": 11.758, "c": 5.448}, "sites": [["Cs", "4c", 0, 0.1605, 0.25], ["Co", "8e", 0.3604, 0, 0], ["Se", "4c", 0, 0.6169, 0.25], ["Se", "8g", 0.2339, 0.8822, 0.25]], "relaxed_in": "r²SCAN+rVV10", "starting_structure": "a calculated one from the Open Quantum Materials Database"}, "values": {"band_gap_eV": 0.0}, "ground_state": {"method": "r²SCAN+rVV10", "program": "dft", "energy_above_hull_meV_per_atom": 37, "band_gap_eV": 0.0, "magnetic_order": "antiferromagnetic"}, "notes_on_the_results": {"notes": ["The valence and conduction bands overlap, by at least 0.26 eV.", "HSE06's state is the lower of two that were found with the d or f orbitals filled differently, by 7 meV per atom.", "The remaining notes are on the crystal's structure and ground state.", "The ground state's bands, in r²SCAN+rVV10, touch or overlap only slightly, and that functional can close a real gap."]}, "run_times": {"this_property": ["HSE06 single point with band energies (12 atoms, 54 k-points, bands at 11 k-points, spin-polarised): 3.1 min on 16 vCPUs (Intel Xeon).", "HSE06 single point with band energies (12 atoms, 54 k-points, bands at 11 k-points, spin-polarised): 2.5 min on 32 vCPUs (AMD EPYC).", "PBEsol+U single point, 8 runs (12 atoms, 8 k-points, spin-polarised): 9 to 20 s each on 4 vCPUs (Intel Xeon), summing to 2.0 min.", "PBEsol+U search for the lowest filling of the orbitals (12 atoms, 8 k-points, spin-polarised, light settings): 53 s on 4 vCPUs (Intel Xeon).", "Together these used 2.4 vCPU-hours."]}}